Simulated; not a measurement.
{"formula": "LiAgCuBr4", "space_group": "Imma", "property": "magnetic ground state among collinear orders", "method": {"name": "r²SCAN+U+rVV10 (U = 3 eV on Cu)", "program": "dft", "known_error": "It can choose the wrong order, or give one to a crystal that really has none, and on three antiferromagnets of divalent Cu in our tests, r²SCAN with a U made the strongest coupling 1.3 to 1.9 times the measured one. Its competing phases and elements may have used any of our builds. Put on one zero, their energies agreed within 0.13 meV per atom in nine of ten, but about one magnetic run in fifty ended in another state."}, "notes": ["The moments are spins alone, and a site's is that within a sphere whose radius is about 0.4 of its atom's shortest bond.", "A label such as Br1 counts that element's sites, in the structure's order."], "caution": "Some of these results are doubtful; see the notes after them.", "values": {"magnetic_order": "antiferromagnetic", "kind_of_order_is_decided_in_this_method": true, "net_moment_μB_per_formula_unit": 0.0, "site_moments_μB": {"Cu": [0.4, -0.4], "Br1": [0.07, -0.07], "Br2": [0.05, -0.05]}, "list_of_orders": [{"order": "the ground state's order (spins opposed in none of the Cu–Cu pairs at 4.12 Å and all at 6.26 Å)", "energy_meV_per_magnetic_atom": -15.3}, {"order": "spins opposed in none of the Cu–Cu pairs at 4.12 Å and half at 6.26 Å", "energy_meV_per_magnetic_atom": -3.6}, {"order": "parallel spins", "energy_meV_per_magnetic_atom": 0}, {"order": "spins opposed in all of the Cu–Cu pairs at 4.12 Å and none at 6.26 Å", "energy_meV_per_magnetic_atom": 2.5}]}, "structure": {"cell": {"a": 8.696, "b": 8.247, "c": 9.017}, "sites": [["Li", "4c", 0.25, 0.25, 0.25], ["Ag", "4e", 0, 0.25, 0.5784], ["Cu", "4a", 0, 0, 0], ["Br", "8h", 0, 0.0359, 0.2673], ["Br", "8i", 0.2019, 0.25, 0.9722]], "relaxed_in": "r²SCAN+U+rVV10 (U = 3 eV on Cu)", "starting_structure": "a calculated one from the Alexandria database"}, "ground_state": {"method": "r²SCAN+U+rVV10", "program": "dft", "energy_above_hull_meV_per_atom": 49}, "notes_on_the_results": {"notes": ["By their coarse meshes of k-points, the list's energies can be several meV off.", "The crystal's relaxation moved far from the starting structure.", "Spins are parallel out to 4.12 Å, and opposed in all of the Cu–Cu pairs at 6.26 Å and in all at 7.50 Å. The spins form alternating (001) layers, 4.5 Å apart.", "This is the lowest state found from 23 collinear starts. The list's distances and energies, per Cu, are from rougher runs with fewer k-points, on one structure close to the final one. With the two compared states relaxed and with the full k-points, this state lies 14.2 meV per Cu below parallel spins. The list leaves out further states, from +9.7 up.", "The electrons with a U may settle in several states, and this is the lowest that a search found in this cell.", "The crystal comes out as a metal with its U, which suits insulators: a U favours moments, and an order of charges or orbitals that would open a gap can be missed."]}}